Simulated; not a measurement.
{"formula": "CaZn3O4", "space_group": "Cm", "property": "second-order optical susceptibility", "method": {"name": "r²SCAN perturbation theory to third order, for the electrons at low frequency with the ions held", "program": "The DFT code, with our own scripts for the figures over directions", "known_error": "In our tests on 17 crystals with gaps over 1.5 eV in r²SCAN, a main entry was typically 15% from the one measured with infrared light and at worst 3 times it, in NaNO₂, and small entries were far rougher."}, "notes": ["The response has local fields but no excitons, and keeps r²SCAN's own gap, which is about 1.8 eV on its k-mesh, though a mesh can miss the band edges.", "d is half of χ⁽²⁾, in Voigt's notation with x along a, y along b and z normal to both. Symmetry, and Kleinman's at low frequency, gives the entries that aren't listed, and all change sign in the inverted crystal.", "A powder's d is Kurtz and Perry's root mean square over orientations, which ignores phase matching. The largest d is a size, without its sign.", "Miller's ratio is the powder's d over the cube of the mean linear susceptibility.", "r²SCAN can make the gap of an oxide of Zn far too narrow and the electrons' response too large, as in our tests it made ZnO's d₃₃ three times what Zu et al. (arXiv:2304.14532) measured.", "The remaining notes are on the crystal's structure and ground state.", "The gap of an oxide of Zn, Cd, In or tetravalent Sn in r²SCAN is often half the real one."], "caution": "The crystal's structure or ground state is in some doubt; see the notes after the results.", "structure": {"cell": {"a": 12.103, "b": 3.374, "c": 5.784, "beta": 117.89}, "sites": [["Ca", "2a", 0, 0, 0], ["Zn", "2a", 0.2402, 0, 0.8913], ["Zn", "2a", 0.5006, 0, 0.4877], ["Zn", "2a", 0.7557, 0, 0.4133], ["O", "2a", 0.0552, 0, 0.6887], ["O", "2a", 0.3087, 0, 0.2922], ["O", "2a", 0.5742, 0, 0.2545], ["O", "2a", 0.7935, 0, 0.7895]], "relaxed_in": "r²SCAN", "starting_structure": "a calculated one from the Alexandria database"}, "values": {"powder_d_pm_per_V": 4.23, "largest_d_with_pump_and_harmonic_polarised_alike_pm_per_V": 8.25, "light_polarised_for_that_d": "at θ = 59° from z and φ = 0° from x", "d_pm_per_V": {"d31": 5.11, "d33": -4.51, "d11": 2.67, "d12": -2.46, "d13": 2.03, "d32": 1.68}, "refractive_indices_for_light_polarised": {"at θ = 68° from z and φ = 180° from x": 1.986, "at θ = 22° from z and φ = 0° from x": 2.003, "along b": 2.017}, "miller_ratio_pm_per_V": 0.155}, "ground_state": {"method": "r²SCAN", "program": "dft", "energy_above_hull_meV_per_atom": 100, "magnetic_order": "none"}, "notes_on_the_results": {"notes": ["The remaining notes are on the crystal's structure and ground state.", "Learned potentials relaxed some other structures of this formula and put them higher, and DFT didn't calculate them, so one may still be lower."]}, "run_times": {"this_property": ["r²SCAN DFPT Raman tensors and χ⁽²⁾ with their ground state (8 atoms, 196 k-points, 600-point k-mesh for the density and further k-points of its own for the field's response): 2.0 min on 16 vCPUs (AMD EPYC)."]}}